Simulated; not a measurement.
{"material": "TiC on diamond(110)", "family": "contacts to diamond", "design": {"semiconductor": "diamond", "face": "(110)", "contact": "TiC", "termination": null}, "name": "TiC on diamond(110)", "semiconductor": "diamond", "semiconductor_face": "(110)", "contact": "TiC", "contact_structure": "rock salt", "contact_space_group": "Fm-3m", "spin": "none, so any magnetic order is left out", "terminating_element": null, "segregated_element": null, "method": "Periodic cells of alternating semiconductor and contact, each with two interfaces and its own orientation of the contact, which takes the strain. The learned potential PET-MAD chose each cell's endings and arrangement. Our DFT code then relaxed all but the semiconductor's middle in r²SCAN (PAW, 480 eV). A barrier joins r²SCAN's Fermi level to the bulk's HSE06 band edges through the electrostatic potential in that middle, with spin–orbit coupling in the valence edge. It and the interface energy are means of the cell's two interfaces. The interface energy is against the bulk semiconductor and the strained contact, whose strain energy is the learned potential's, at the chemical potentials given, which are in the middle of any range that is left free, and against the pure element for any added atoms. That with no reservoir has each cell at the potentials that favour it least, of those that the two crystals allow. A relaxation has settled once its forces are under 0.12 eV/Å and the next step promises under 0.03 eV, or once they are under 0.35 eV/Å and two steps have gained under 0.03 eV.", "check_against_measurements": {"summary": "This method failed its comparison with measurements on such contacts. Against published hole barriers of 38 contacts on bare or terminated diamond, it was 0.62 eV off (root mean square), and 0.31 eV too high on average. The difference between two contacts or terminations was 0.66 eV off, which ties with the 0.67 eV of predicting none. Compounds and interface energies are unchecked. That comparison came before terminated faces were made to keep their order, and a rerun of most of those cases was no better. The calculated gap is 5.30 eV, against a measured 5.47 (as quoted by Baumann and Nemanich, Journal of Applied Physics 83, 2072, 1998). So these values are this method's, and aren't known to be a real contact's.", "properties": {}}, "notes": ["with one cell, the barrier is that of the arrangement found, and another search could give a different one", "every interface is clean and at 0 K; the search lets the outer 3 to 4 Å of each crystal mix, which for a reactive metal can take up most or all of the contact, as that may be only 11 Å thick", "the search is short and can miss the lowest arrangement, and the barriers have no image lowering or band bending", "the k-mesh is shifted to leave out the zone's centre, so states at a band's very edge aren't sampled; a negative barrier means that the Fermi level lies in the band, and its size is rough", "VASP supplied the band edges' small steps from the k-mesh to the true extrema, and the spin–orbit shift"], "electron_barrier_eV": 4.19, "hole_barrier_eV": 1.11, "hse06_band_gap_eV": 5.3, "interface_energy_J_per_m2": 4.62, "interface_energy_with_no_reservoir_J_per_m2": 4.62, "values_are": "means over the cells", "cells_without_a_result": 0, "barrier_standard_error_eV": 0.14, "barrier_standard_error_is": "from the 0.14 eV by which such a contact's cells usually scatter", "chemical_potentials_against_the_elements_eV": {"C": 0.0, "Ti": -2.09}, "cells": [{"contact_face": "(110)", "contact_strains_percent": [0.8, 0.8], "area_angstrom2": 26.9, "formula": "C102Ti18", "electron_barrier_eV": 4.19, "hole_barrier_eV": 1.11, "interface_energy_J_per_m2": 4.62, "rough_electron_barriers_at_the_semiconductors_upper_and_lower_faces_from_the_field_in_its_middle_eV": [4.24, 4.13], "k_mesh": [6, 4, 1], "largest_force_eV_per_angstrom": 0.338, "relaxation_settled": true, "thickest_mixed_layer_angstrom": 0.0, "contact_atoms": 34, "contact_atoms_over_3.6_angstrom_from_the_semiconductors": 20, "structure_from_the_learned_potential": {"lattice_angstrom": [[2.518, 3.561, 0.0], [-5.035, 3.561, 0.0], [-0.301, -0.714, 31.971]], "species": ["Ti", "C", "Ti", "C", "Ti", "C", "Ti", "C", "Ti", "Ti", "C", "C", "C", "C", "C", "C", "C", "C", "C", "C", "C", "C", "C", "C", "C", "C", "C", "C", "C", "C", "C", "C", "C", "C", "C", "C", "C", "C", "C", "C", "C", "C", "C", "C", "C", "C", "C", "C", "C", "C", "C", "C", "C", "C", "C", "C", "C", "C", "C", "C", "C", "C", "C", "C", "C", "C", "C", "C", "C", "C", "C", "C", "C", "C", "C", "C", "C", "C", "C", "C", "C", "C", "C", "C", "C", "C", "C", "C", "C", "C", "C", "C", "C", "C", "C", "C", "C", "C", "Ti", "Ti", "C", "Ti", "C", "Ti", "C", "Ti", "C", "Ti", "Ti", "Ti", "C", "C", "Ti", "Ti", "C", "C", "Ti", "Ti", "C", "C"], "cartesian_positions_angstrom": [[-2.356, 2.572, -14.232], [1.43, 2.559, -14.138], [0.164, 0.794, -14.154], [-1.139, 4.376, -14.147], [0.15, 3.475, -12.774], [-1.103, 1.65, -12.707], [-2.297, 5.204, -12.694], [-3.688, 3.517, -12.513], [-2.297, 2.569, -11.314], [0.041, 0.882, -11.036], [-1.146, 4.434, -10.815], [-0.12, 3.426, -10.703], [-2.528, 6.236, -9.501], [-1.27, 5.354, -9.495], [1.265, 1.797, -9.442], [0.018, 2.673, -9.42], [-1.27, 1.82, -9.384], [-2.511, 2.629, -9.31], [-5.025, 3.553, -8.203], [-3.775, 4.453, -8.195], [-1.258, 4.44, -8.188], [1.27, 4.43, -8.179], [-2.521, 3.575, -8.17], [0.004, 3.569, -8.163], [-2.509, 6.224, -6.932], [-1.253, 5.34, -6.927], [0.005, 2.672, -6.913], [-1.25, 1.779, -6.914], [-3.772, 5.343, -6.923], [-2.514, 2.673, -6.907], [-1.253, 4.448, -5.664], [-5.029, 3.555, -5.67], [-1.251, 0.889, -5.658], [0.007, 3.562, -5.658], [-2.516, 3.563, -5.658], [-3.777, 4.454, -5.663], [-1.258, 5.343, -4.408], [-2.516, 6.233, -4.406], [-3.773, 5.344, -4.404], [0.0, 2.67, -4.405], [-1.258, 1.78, -4.401], [-2.516, 2.673, -4.404], [-2.518, 3.561, -3.147], [-1.259, 4.451, -3.147], [-2.518, 7.121, -3.147], [-3.777, 4.451, -3.147], [0.0, 3.561, -3.147], [-1.259, 0.89, -3.147], [-1.259, 5.341, -1.888], [-2.518, 2.67, -1.888], [-3.777, 5.341, -1.888], [-2.518, 6.231, -1.888], [-1.259, 1.78, -1.888], [0.0, 2.67, -1.888], [-2.518, 3.561, -0.629], [-1.259, 4.451, -0.629], [-2.518, 7.121, -0.629], [-3.777, 4.451, -0.629], [0.0, 3.561, -0.629], [1.259, 4.451, -0.629], [-1.259, 5.341, 0.629], [-2.518, 2.67, 0.629], [-3.777, 5.341, 0.629], [-2.518, 6.231, 0.629], [-1.259, 1.78, 0.629], [0.0, 2.67, 0.629], [-2.518, 3.561, 1.888], [-1.259, 4.451, 1.888], [-2.518, 7.121, 1.888], [-3.777, 4.451, 1.888], [0.0, 3.561, 1.888], [1.259, 4.451, 1.888], [-1.259, 5.341, 3.147], [-2.518, 2.67, 3.147], [-3.777, 5.341, 3.147], [-2.518, 6.231, 3.147], [-1.259, 1.78, 3.147], [0.0, 2.67, 3.147], [-5.034, 3.556, 4.396], [1.253, 4.446, 4.402], [-0.006, 3.561, 4.404], [-1.265, 4.449, 4.408], [-3.777, 4.446, 4.412], [-2.524, 3.558, 4.421], [-0.005, 2.656, 5.648], [-2.518, 6.221, 5.662], [-1.269, 1.79, 5.668], [-3.775, 5.348, 5.671], [-1.266, 5.335, 5.684], [-2.526, 2.67, 5.696], [-0.009, 0.044, 6.802], [1.269, 4.41, 6.878], [-0.022, 3.559, 6.906], [-1.268, 4.437, 6.938], [-3.773, 4.444, 6.979], [-2.512, 3.562, 6.986], [0.101, 2.796, 8.19], [1.139, 1.796, 8.3], [-0.038, 5.362, 8.521], [2.294, 3.658, 8.805], [-1.352, 6.27, 10.0], [-2.741, 4.586, 10.177], [-1.422, 1.014, 10.19], [-0.157, 2.75, 10.261], [1.135, 1.845, 11.633], [-0.168, 5.432, 11.639], [-1.435, 3.664, 11.624], [2.353, 3.654, 11.717], [-2.662, 4.531, 13.206], [-0.156, 2.759, 13.22], [1.109, 4.532, 13.192], [-1.415, 6.317, 13.198], [2.365, 3.646, 14.74], [-0.152, 5.426, 14.717], [-1.405, 3.639, 14.724], [1.1, 1.867, 14.733], [-0.148, 2.752, 16.237], [-2.678, 4.541, 16.251], [-1.408, 6.311, 16.26], [1.104, 4.535, 16.264]]}, "structure_relaxed_in_r2scan": {"lattice_angstrom": [[2.518, 3.561, 0.0], [-5.035, 3.561, 0.0], [-0.197, -0.715, 31.933]], "species": ["Ti", "C", "Ti", "C", "Ti", "C", "Ti", "C", "Ti", "Ti", "C", "C", "C", "C", "C", "C", "C", "C", "C", "C", "C", "C", "C", "C", "C", "C", "C", "C", "C", "C", "C", "C", "C", "C", "C", "C", "C", "C", "C", "C", "C", "C", "C", "C", "C", "C", "C", "C", "C", "C", "C", "C", "C", "C", "C", "C", "C", "C", "C", "C", "C", "C", "C", "C", "C", "C", "C", "C", "C", "C", "C", "C", "C", "C", "C", "C", "C", "C", "C", "C", "C", "C", "C", "C", "C", "C", "C", "C", "C", "C", "C", "C", "C", "C", "C", "C", "C", "C", "Ti", "Ti", "C", "Ti", "C", "Ti", "C", "Ti", "C", "Ti", "Ti", "Ti", "C", "C", "Ti", "Ti", "C", "C", "Ti", "Ti", "C", "C"], "cartesian_positions_angstrom": [[-2.416, 2.576, -14.254], [1.368, 2.573, -14.125], [0.096, 0.801, -14.164], [-1.192, 4.383, -14.15], [0.083, 3.479, -12.795], [-1.14, 1.668, -12.688], [-2.372, 5.219, -12.73], [-3.72, 3.494, -12.522], [-2.378, 2.529, -11.317], [0.048, 0.862, -11.017], [-1.158, 4.407, -10.791], [-0.122, 3.448, -10.683], [-2.526, 6.241, -9.501], [-1.278, 5.347, -9.496], [1.267, 1.811, -9.456], [0.017, 2.677, -9.406], [-1.273, 1.814, -9.378], [-2.505, 2.623, -9.313], [-5.031, 3.557, -8.202], [-3.78, 4.46, -8.209], [-1.259, 4.447, -8.19], [1.265, 4.434, -8.176], [-2.526, 3.579, -8.184], [-0.001, 3.574, -8.157], [-2.524, 6.226, -6.938], [-1.261, 5.354, -6.932], [0.0, 2.674, -6.911], [-1.26, 1.787, -6.915], [-3.782, 5.34, -6.926], [-2.519, 2.681, -6.912], [-1.255, 4.45, -5.673], [-5.036, 3.552, -5.672], [-1.249, 0.892, -5.661], [0.008, 3.567, -5.658], [-2.517, 3.565, -5.655], [-3.783, 4.447, -5.666], [-1.256, 5.338, -4.409], [-2.512, 6.231, -4.407], [-3.77, 5.341, -4.408], [0.006, 2.67, -4.405], [-1.254, 1.782, -4.402], [-2.516, 2.668, -4.403], [-2.518, 3.561, -3.147], [-1.259, 4.451, -3.147], [-2.518, 7.121, -3.147], [-3.777, 4.451, -3.147], [0.0, 3.561, -3.147], [-1.259, 0.89, -3.147], [-1.259, 5.341, -1.888], [-2.518, 2.67, -1.888], [-3.777, 5.341, -1.888], [-2.518, 6.231, -1.888], [-1.259, 1.78, -1.888], [0.0, 2.67, -1.888], [-2.518, 3.561, -0.629], [-1.259, 4.451, -0.629], [-2.518, 7.121, -0.629], [-3.777, 4.451, -0.629], [0.0, 3.561, -0.629], [1.259, 4.451, -0.629], [-1.259, 5.341, 0.629], [-2.518, 2.67, 0.629], [-3.777, 5.341, 0.629], [-2.518, 6.231, 0.629], [-1.259, 1.78, 0.629], [0.0, 2.67, 0.629], [-2.518, 3.561, 1.888], [-1.259, 4.451, 1.888], [-2.518, 7.121, 1.888], [-3.777, 4.451, 1.888], [0.0, 3.561, 1.888], [1.259, 4.451, 1.888], [-1.259, 5.341, 3.147], [-2.518, 2.67, 3.147], [-3.777, 5.341, 3.147], [-2.518, 6.231, 3.147], [-1.259, 1.78, 3.147], [0.0, 2.67, 3.147], [-5.033, 3.555, 4.399], [1.256, 4.442, 4.399], [-0.008, 3.56, 4.4], [-1.262, 4.451, 4.413], [-3.772, 4.442, 4.412], [-2.516, 3.557, 4.415], [-0.013, 2.658, 5.644], [-2.512, 6.215, 5.669], [-1.276, 1.794, 5.661], [-3.785, 5.349, 5.675], [-1.254, 5.337, 5.693], [-2.524, 2.684, 5.691], [-0.02, 0.049, 6.8], [1.267, 4.42, 6.867], [-0.02, 3.553, 6.893], [-1.269, 4.42, 6.937], [-3.763, 4.444, 6.98], [-2.514, 3.553, 6.994], [0.119, 2.782, 8.169], [1.153, 1.822, 8.278], [-0.058, 5.37, 8.504], [2.367, 3.704, 8.804], [-1.326, 6.3, 10.009], [-2.675, 4.574, 10.218], [-1.388, 1.005, 10.175], [-0.094, 2.754, 10.282], [1.18, 1.851, 11.636], [-0.108, 5.432, 11.652], [-1.38, 3.66, 11.612], [2.405, 3.657, 11.741], [-2.616, 4.534, 13.209], [-0.113, 2.768, 13.232], [1.161, 4.54, 13.185], [-1.37, 6.322, 13.183], [2.415, 3.646, 14.722], [-0.108, 5.433, 14.698], [-1.36, 3.647, 14.701], [1.15, 1.872, 14.719], [-0.097, 2.751, 16.187], [-2.629, 4.545, 16.211], [-1.357, 6.319, 16.237], [1.147, 4.539, 16.235]]}}], "run_times": ["structure search with the learned potential PET-MAD, 3 runs (120 to 177 atoms): 650 to 1,066 s each on 16 vCPUs (AMD EPYC, Intel Xeon).", "r²SCAN relaxation in our DFT code (120 atoms): 160 s on 16 vCPUs (AMD EPYC).", "r²SCAN single point in our DFT code (120 atoms): 177 s on 16 vCPUs (Intel Xeon)."]}